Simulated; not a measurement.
{"formula": "LiSmP4O12", "space_group": "C2/c", "property": "band gap under pressure", "method": {"name": "r²SCAN, from cells of slightly less and more volume with the shape and atoms relaxed, at 0 K", "program": "our DFT code", "known_error": "In our tests of r²SCAN on nine mostly stiff crystals without moments, the gap's dE/d ln V was on average 1.0 eV from the measured one and its dE/dP 7 meV per GPa, though a soft crystal's error per GPa can be many times that; none of those tests used our PAW files with 4f in the core."}, "notes": ["With 4f held in the core, the band edges are those of the other electrons, and the real crystal may have a 4f level between them.", "The remaining notes are on the crystal's structure and ground state.", "Sm is calculated as trivalent, with its 4f electrons held in the core, so their moment and levels are left out. Its PAW file is pslibrary's, regenerated with an added f projector that was set by agreement with VASP.", "Sm's empty 4f level may really lie below the conduction band, and narrow the gap.", "The gap in r²SCAN is usually too narrow, unless a real 4f level lies inside it."], "values": {"gap_slope_with_pressure_meV_per_GPa": 64.9, "gap_slope_with_log_volume_eV": -3.8, "least_direct_gap_slope_with_log_volume_eV": -3.81, "hydrostatic_bulk_modulus_GPa": 58.6}, "structure": {"cell": {"a": 16.391, "b": 7.043, "c": 9.709, "beta": 126.25}, "sites": [["Li", "4e", 0, 0.2042, 0.25], ["Sm", "4e", 0, 0.7017, 0.25], ["P", "8f", 0.1379, 0.0554, 0.1624], ["P", "8f", 0.1476, 0.3455, 0.5967], ["O", "8f", 0.065, 0.0047, 0.2022], ["O", "8f", 0.0724, 0.408, 0.4164], ["O", "8f", 0.1138, 0.2193, 0.0475], ["O", "8f", 0.1294, 0.3858, 0.7266], ["O", "8f", 0.1585, 0.1208, 0.5844], ["O", "8f", 0.2442, 0.083, 0.3443]], "relaxed_in": "r²SCAN", "starting_structure": "a measured one from the Crystallography Open Database"}, "ground_state": {"method": "r²SCAN", "program": "our DFT code", "energy_above_hull_meV_per_atom": 0, "band_gap_eV": 6.94, "magnetic_order_without_4f_moments": "none"}, "notes_on_the_results": {"notes": ["With 2% less and more volume (steps of 0.02 in ln V), and the shape and atoms relaxed, the pressure changes by +1.21 and −1.13 GPa, which is a bulk modulus of 58.6 GPa. Each 1% of volume changes a by 0.34%, b by 0.32% and c by 0.49%, and the angles too.", "The r²SCAN gap changes by +74 meV when squeezed and by −78 meV when stretched, so dE/d ln V is −3.80 eV and dE/dP is 64.9 meV per GPa.", "The least direct gap changes by +73 meV when squeezed and by −79 meV when stretched, so its dE/d ln V is −3.81 eV and its dE/dP is 65.0 meV per GPa."]}, "run_times": {"this_property": ["Our DFT code, r²SCAN relaxation in a fixed cell, 9 runs (36 atoms, 96 k-points): from 30 s (4 steps) to 59 s (7 steps) on 16 vCPUs (AMD EPYC), summing to 6.2 min.", "Our DFT code, r²SCAN single point with band energies, 3 runs (36 atoms, 24 k-points, bands at 51 k-points): 15 to 16 s each on 16 vCPUs (AMD EPYC), summing to 47 s.", "Together these used 1.8 vCPU-hours."]}}